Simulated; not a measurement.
{"formula": "Ga2TeS2", "space_group": "I4_1md", "property": "point defect", "of": {"defect": "S on Ga's site"}, "method": {"name": "r²SCAN+rVV10 supercell at one k-point, searched from several starting structures in PBEsol, corrected for its size, and set against HSE06's band edges", "program": "VASP 6.6.1, with our DFT code for the band edges and the permittivity, and pydefect 0.10.1 for the correction", "known_error": "This sort of defect wasn't checked systematically, but donors' levels deeper than 0.1 eV were 0.4 eV from measured ones on average, and anion vacancies' 0.6 eV; formation energies were 0.5 eV off for Schottky and Frenkel pairs, nearly all in halides, and a like calculation of neutral oxygen vacancies was 0.8 eV off."}, "notes": ["Charges from +3 to −3 were calculated, in a supercell of 50 atoms whose images lie 10.1 Å apart. There, at one mean-value k-point, away from Γ, VASP relaxed 29 defect structures with PBEsol, and then, with r²SCAN+rVV10, the best at each charge that the defect held. A relaxation stops, often at its first step in the second functional, once it is predicted to gain under 4 meV more in the first or 8 meV in the second, and that gain is counted. One that runs out of steps may have up to 50 meV left. The size correction (after Kumagai and Oba) uses a static permittivity of 7.4 to 9.1 by axis.", "Only the nearest neighbours are listed, so longer bonds may be left out.", "The remaining notes are on the crystal's structure and ground state.", "The gap in r²SCAN+rVV10 is typically 20 to 30% too narrow, by our tests.", "With spin–orbit coupling a gap in r²SCAN+rVV10 is usually too narrow, so it needn't be nearer the real one than the gap without."], "caution": "Some of these results are doubtful; see the notes after them.", "structure": {"cell": {"a": 7.079, "c": 10.117}, "sites": [["Ga", "8b", 0, 0.2222, 0], ["Te", "4a", 0, 0, 0.5883], ["S", "8b", 0, 0.2579, 0.2248]], "relaxed_in": "r²SCAN+rVV10", "starting_structure": "a calculated one from the Materials Project"}, "values": {"stable_charges": null, "transition_levels": null, "formation_energy_with_fermi_level_at_valence_band_top_eV": null, "formation_energy_with_fermi_level_in_mid_gap_eV": null}, "ground_state": {"method": "r²SCAN+rVV10", "program": "our DFT code", "energy_above_hull_meV_per_atom": 0, "magnetic_order": "none"}, "notes_on_the_results": {"notes": ["The band edges are HSE06's, by our DFT code, 3.0 eV apart. Aligned by the mean electrostatic potential, HSE06's valence-band top lies 0.30 eV below r²SCAN+rVV10's, and its conduction-band bottom 0.28 eV above r²SCAN+rVV10's, whose gap is 2.43 eV with the supercell's settings. These values leave out spin–orbit coupling, which narrows the ground state's gap by 0.12 eV. Unless it is said below, a deep level stays put while those edges move, so its depth changes by that edge's shift.", "The defect's levels aren't settled, since at a charge of +3 the whole cell rearranged. Started from the same rearrangement, the perfect supercell gains nothing that matters in PBEsol, so the rearrangement is the defect's own, and reaches too far for this cell.", "The study goes on without counting those runs of the defect, so none of the numbers below is settled. That leaves no calculated state at a charge of +3, though one there may be stable. It may lie far lower, so any formation energy below may be far too high, and any charge beyond those that were calculated is a guess. As the Fermi level rises through the gap, the defect's charge goes from +1 to −1, then −2, then −3. (+1/−1) lies 0.95 eV above the valence-band top and 2.07 eV below the conduction-band bottom. It takes more than one electron at once, but there the charge 0 lies 0.01 eV higher with its hole self-trapped (and its self-interaction taken out), so near that a negative U isn't shown. (−1/−2) lies 1.71 eV above the valence-band top and 1.30 eV below the conduction-band bottom. (−2/−3) lies 1.96 eV above the valence-band top and 1.06 eV below the conduction-band bottom.", "At a charge of +1, it has 2 S at 2.08 Å, where Ga had 3 S at 2.29 to 2.34 Å and 1 Te at 2.56 Å (of which 1 Te is now 3.29 Å away and 1 S is now 3.32 Å away), and lies 0.5 Å off the site, and 2 Te atoms have moved 0.7 to 0.8 Å off their sites, and two Te have formed a bond of 2.85 Å. At a charge of −1, it has 1 S at 2.12 Å and 1 Te at 2.50 Å, where Ga had 3 S at 2.29 to 2.34 Å and 1 Te at 2.56 Å (of which 2 S are now 2.99 to 3.42 Å away), and lies 1.0 Å off the site, and 2 S atoms have moved 0.7 Å off their sites. At a charge of −2, with one unpaired electron and 79% of the atoms' spin on two S and one Te, it has 1 Ga at 2.35 Å and 1 Te at 2.38 Å, where Ga had 3 S at 2.29 to 2.34 Å and 1 Te at 2.56 Å (of which 3 S are now 3.16 to 3.43 Å away), and lies 1.2 Å off the site, and one Ga atom has moved 0.9 Å towards the defect's site. At a charge of −3, it has 1 Ga at 2.25 Å and 1 Te at 2.43 Å, where Ga had 3 S at 2.29 to 2.34 Å and 1 Te at 2.56 Å (of which 3 S are now 3.21 to 3.60 Å away), and lies 1.3 Å off the site, and one Ga atom has moved 1.1 Å towards the defect's site.", "Formation energy, not settled: 2.55 eV with the Fermi level in mid-gap (2.16 eV at the valence-band top and −1.32 eV at the conduction-band bottom), under the conditions of growth that favour the defect most, with chemical potentials, counted from the elements at 0 K, of −0.63 eV for S and −1.09 eV for Ga, in equilibrium with elemental Te and solid Ga₂S₃ from the Materials Project. Under the conditions that favour it least, it costs 1.05 eV more. Where the energy is below zero, the defect would form until it had moved the Fermi level.", "At a charge of −2 the defect can capture a hole from the valence-band top, which frees 1.71 eV. Its luminescence isn't settled, since its levels aren't, so these numbers are only for information. The atoms then move, by 10.1 amu^½ Å in mass-weighted distance, and give 0.67 eV to phonons, so the emission peaks at 1.04 eV. Of that relaxation, 0.06 eV is the correction for the cell's size, mostly for the ions' polarisation beyond it. The motion and its forces are only those within the cell. By the forces that set off that motion, the phonons' mean energy is 8 meV, and so the Huang–Rhys factor is 90. That makes the band 0.17 eV wide at half its height in the cold, and 0.44 eV at 300 K. The two states' parabolas cross 0.40 eV up, which is the classical barrier to capture without light. Any error in HSE06's gap passes into these energies.", "These further numbers aren't settled. A state at a charge of +3 isn't counted, since the whole cell rearranged. If it is counted, then by r²SCAN+rVV10's own states, at +3, +2, +1, 0, −1, −2 and −3, without the trapped one, the uncounted state at a charge of +3 misses being stable by 0.34 eV."]}, "run_times": {"this_property": ["Our DFT code, r²SCAN single point, 2 runs (10 atoms): 7 s (75 k-points) and 13 s (144 k-points) on 4 vCPUs.", "Our DFT code, r²SCAN single point with band energies, 3 runs (10 atoms, 75 k-points): from 12 s (bands at 4 k-points) to 16 s (bands at 43 k-points) on 4 vCPUs, summing to 42 s.", "Our DFT code, HSE06 single point with band energies (10 atoms, 75 k-points, bands at 2 k-points): 81 s on 16 vCPUs (AMD EPYC).", "Our DFT code, r²SCAN DFPT Γ-point phonons, permittivity and Born charges with their ground state (10 atoms, 75 k-points, further k-points of its own for the field's response): 33 s on 16 vCPUs (AMD EPYC).", "pydefect, finite-size charge corrections, 40 runs: 2 to 4 s each on 4 vCPUs, summing to 1.7 min.", "Its runs, timed or not, include those on the perfect crystal, and any on an element, but not those behind its hull of competing phases."]}}